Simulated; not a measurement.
{"film": "amorphous Ga–Zn oxide (Ga:Zn = 1:2)", "defect": "one added H", "method": "Plane-wave PAW DFT in VASP 6.6.1, with the potentials In_d, Ga_d_GW, Zn, O and H, at 450 eV, in a periodic amorphous cell of about 72 metal atoms, made self-consistent at the one k-point (¼, ¼, ¼). Each run begins with a rough one in PBEsol, which in a charged cell gives a BRMIX warning, as it starts from neutral atoms. Every run is a single point at a structure that r²SCAN relaxed in our DFT code, in a cell that a learned potential had quenched. A defect's structure is a minimum from a search about one site. It needn't be the lowest there, nor its charge the stable one. The cell has one defect for about 100 O, and a uniform background cancels any charge. Its O are matched to the perfect film's by the least movement, which also names any vacant site, and a distance from the defect is from the nearest of that site and its H. r²SCAN and LAK are meta-GGAs, and HSE06 is a screened hybrid. A quadrupole coupling, as NMR sees it, is C_Q = eQV_zz/h, where V_zz is the largest principal value in size of the electric field gradient at the nucleus, with the atoms at rest and no spin. η is that tensor's asymmetry, from 0 to 1, and near 1 the sign of C_Q means little. Q is 2.85783 for ²H, −25.58 for ¹⁷O, 772 for ¹¹⁵In, 107 for ⁷¹Ga and 122 for ⁶⁷Zn, in mb (Pyykkö, Mol. Phys. 116, 1328, 2018), the last good to 8%. The cores are frozen, so their polarisation is left out. The atoms described are any H, any hydroxyl's O, the nearest metal to any H on metal and, where electrons are trapped, the nearby metal or pair of metals whose spheres gain most s electrons in r²SCAN. Beside an H, those must also match the metals that hold the electrons in our DFT code. If that leaves no O or no metal, the most changed one is added, which is that within 4 Å whose 1s level the defect moves most, up or down. In, Ga and Zn count as bonded to O within 2.65, 2.35 and 2.5 Å, and to H within 2.45, 2.2 and 2.25, and H to O within 1.3.", "film's_making": "The film is modelled by 7 cubic, periodic and stoichiometric cells of 156 atoms, with no surface and no hydrogen of their own. A learned potential cooled each from a melt, at 30 K/ps from 1,900 to 700 K, at no pressure. Most compositions were cooled more slowly, but those like this one then tend to crystallise. 1 more of this film's cells was dropped for beginning to crystallise. r²SCAN relaxed the cells to zero pressure, though a cube keeps a shear stress of about 1 GPa, and aged them: it put a vacancy (neutral, and +2) or a proton at each O, or a hydride beside each metal atom, relaxed, undid that and relaxed again, and kept any form that was over 0.04 eV lower with no O–O or metal–metal bond. A wider search can still find lower ones. A sputtered or ALD film isn't made so, and its structure may differ.", "known_errors": "Against PySCF's r²SCAN with all electrons in 11 small molecules, the gradients at In, Ga and Zn were on average 10 to 12% too small with the usual potentials, and 2 to 4% with semicore ones, which free the next s and p shells. With either they were about 4% too small at O, and 3% too large at H. In four cells of amorphous InGaZnO₄, semicore potentials raised In's by 10%, Ga's by 9% and Zn's by 4%. No value here is corrected for that. In five defects' cells with the usual potentials, a cutoff of 600 eV or four k-points moved an element's in r²SCAN by under 1% on average. No larger cell was tried, and no second code has repeated a film.", "lab_check": "Against seven measured couplings of Zn, Ga and O in crystalline oxides and hydroxides, r²SCAN's median miss was 20%, which misses our bar of 15%, LAK's 20% and HSE06's 18%. r²SCAN's were 20 to 26% too small at three Ga, 43% at the one Zn, and up to 17% too large at three O. With semicore potentials, which we tried afterwards, its median miss was 18%. We found none at In or H, or in a film.", "series": "Quadrupole couplings: added H atoms in amorphous Ga–Zn oxide (Ga:Zn = 1:2)", "cell": {"name": "cell 3, site 113", "atoms_with_no_defect": "Ga24 Zn48 O84", "side_Å": 12.61, "film's_density_g/cm³": 5.14}, "charge": "−1", "hydrogen_is": "a hydroxyl", "atoms_within_4_Å_of_the_defect_or_described_below,_by_their_numbers_in_this_cell,_xyz_in_Å": "H 156: 0.00 0.00 0.00; O 139: 0.73 -0.43 0.54; O 106: -1.01 0.89 -1.06; Ga 18: 2.42 -0.21 -0.39; Zn 60: 0.24 -2.55 0.49; Zn 30: 1.16 0.41 2.36; Zn 29: 0.54 2.18 -1.60; Ga 12: -2.58 1.02 -0.11; O 116: -1.27 -2.44 -0.59; O 113: -0.48 1.64 2.58; O 147: 2.52 1.60 -0.84; O 152: 2.21 -1.08 -1.97; O 108: -2.91 0.10 1.41; Zn 56: -1.37 0.22 -2.93; O 91: 0.61 3.29 0.33; Zn 36: -1.89 0.25 2.98; Ga 0: -0.85 3.16 1.45; O 81: 0.24 1.17 -3.50; O 144: 3.44 -1.06 0.85; O 130: -2.49 2.83 0.59; O 119: 2.74 1.48 2.32; Zn 63: 2.29 2.96 1.25; Zn 46: 1.86 0.05 -3.49; Ga 2: 1.14 -3.93 2.27", "about_this_form": ["Its H is bonded as at charge +1, and metals nearby trap the two further electrons. Except in Ga-rich films with no In, such forms nearly always lie over their site's form at +1 in HSE06, even with the Fermi level at the conduction edge."], "nuclei": [{"nucleus": "²H of atom 156", "is": "a hydroxyl's H", "neighbours_(and_how_many_O_each_metal_has)": "nearest O at 1.005 and 1.72 Å; its O has Ga at 1.94 Å (4 O), Zn at 2.04 Å (4 O), Zn at 2.18 Å (2 O)", "C_Q_MHz": {"r²SCAN": 0.185, "LAK": 0.183, "HSE06": 0.185}, "η": {"r²SCAN": 0.04, "LAK": 0.04, "HSE06": 0.04}}, {"nucleus": "¹⁷O of atom 139", "is": "a hydroxyl's O", "neighbours_(and_how_many_O_each_metal_has)": "Ga at 1.94 Å (4 O), Zn at 2.04 Å (4 O), Zn at 2.18 Å (2 O); H at 1.005 Å", "from_the_defect_Å": 1.01, "in_the_perfect_film": "Ga at 1.84 Å (4 O), Zn at 1.86 Å (4 O), Zn at 1.90 Å (4 O)", "moved_from_there_Å": 0.26, "in_the_perfect_film_in_r²SCAN": {"C_Q_MHz": 5.24, "η": 0.26}, "C_Q_MHz": {"r²SCAN": -4.0, "LAK": -4.23, "HSE06": -4.09}, "η": {"r²SCAN": 0.37, "LAK": 0.35, "HSE06": 0.38}}, {"nucleus": "⁶⁷Zn of atom 60", "is": "a metal with a share of the trapped electrons", "neighbours": "O at 1.86 and 2.18 Å; nearest metal Ga at 2.42 Å", "from_the_defect_Å": 2.61, "in_the_perfect_film": "O at 1.84, 1.86, 2.07 and 2.32 Å; nearest metal Ga at 2.76 Å", "moved_from_there_Å": 2.04, "s_electrons_gained_in_r²SCAN": 0.13, "in_the_perfect_film_in_r²SCAN": {"C_Q_MHz": 37.8, "η": 0.97}, "C_Q_MHz": {"r²SCAN": -46.6, "LAK": -47.2, "HSE06": -48.8}, "η": {"r²SCAN": 0.78, "LAK": 0.78, "HSE06": 0.73}}, {"nucleus": "⁷¹Ga of atom 2", "is": "a metal with a share of the trapped electrons", "neighbours": "O at 1.88, 1.90 and 1.91 Å; nearest metal Zn at 2.42 Å", "from_the_defect_Å": 4.68, "in_the_perfect_film": "O at 1.82, 1.83, 1.84 and 1.92 Å; nearest metal Zn at 2.85 Å", "moved_from_there_Å": 0.98, "s_electrons_gained_in_r²SCAN": 0.07, "in_the_perfect_film_in_r²SCAN": {"C_Q_MHz": 21.5, "η": 0.17}, "C_Q_MHz": {"r²SCAN": -12.2, "LAK": -13.4, "HSE06": -13.1}, "η": {"r²SCAN": 0.61, "LAK": 0.54, "HSE06": 0.56}}], "other_atoms_within_4_Å": {"columns": "the atom (and its neighbours), its distance from the defect in Å, C_Q in MHz in the perfect film in r²SCAN, the same here in r²SCAN, LAK and HSE06, and η here in r²SCAN", "rows": ["O 106 (GaZn2, was GaZn3) 1.72 -2.52 -3.88 -3.63 -4.05 0.98", "Ga 18 (4 O) 2.46 11.5 19.2 19.5 20.3 0.70", "Zn 30 (4 O) 2.66 18.3 15.7 16.0 16.3 0.29", "Zn 29 (5 O) 2.76 21.1 19.0 19.6 -19.4 0.95", "Ga 12 (4 O) 2.78 -9.5 18.4 18.7 19.5 0.93", "O 116 (Zn3) 2.81 4.87 4.21 3.92 4.40 0.48", "O 113 (GaZn3) 3.09 -3.68 -3.66 -3.52 -3.79 0.23", "O 147 (Ga2Zn, was Ga2Zn2) 3.10 -2.68 -3.37 -3.26 -3.51 0.96", "O 152 (GaZn2) 3.15 4.54 4.30 3.82 4.52 0.61", "O 108 (GaZn2, was GaZn3) 3.24 -3.41 -4.94 -4.63 -5.13 0.98", "Zn 56 (4 O) 3.24 -19.6 -16.4 -16.6 -17.1 0.92", "O 91 (GaZn3) 3.36 2.93 3.19 3.05 3.32 0.72", "Zn 36 (4 O) 3.54 24.3 -18.3 18.4 -18.6 0.96", "Ga 0 (4 O) 3.58 13.0 13.0 13.0 13.5 0.48", "O 81 (GaZn3) 3.70 -2.66 -2.73 -2.63 -2.83 0.48", "O 144 (Ga2Zn) 3.70 5.55 5.22 4.84 5.38 0.67", "O 130 (Ga3) 3.81 5.85 5.84 5.38 6.09 0.56", "O 119 (Zn3) 3.88 4.12 3.87 3.58 4.04 0.79", "Zn 63 (3 O, was 4 O) 3.94 -25.5 38.1 38.9 38.8 0.59", "Zn 46 (4 O) 3.96 12.9 11.8 12.2 12.3 0.44"]}, "run_times": ["r²SCAN ground state, with core levels and field gradients, in VASP, 2 runs (156 to 157 atoms): 481 to 485 s each on 16 vCPUs (AMD EPYC, Intel Xeon).", "LAK ground state, with core levels and field gradients, in VASP (157 atoms): 499 s on 16 vCPUs (AMD EPYC).", "HSE06 ground state, with core levels and field gradients, in VASP (157 atoms): 2,442 s on 16 vCPUs (AMD EPYC)."]}